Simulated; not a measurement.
{"formula": "Ca3LaRh2", "space_group": "C2/m", "property": "optical response and colour of a metal", "method": {"name": "r²SCAN", "program": "dft", "known_error": "In our tests on 21 metals, its reflectance near 633 nm missed the measured one by 4 percentage points in the median, but by 19 to 28 in copper, TiN and AuAl₂, and in an earlier test by 38 in VN."}, "notes": ["The spectrum is that of independent particles, without local fields or spin–orbit coupling. The free electrons' damping isn't calculated, but taken as 0.1 eV. The transitions between bands are smeared by 0.1 eV, and their lifetimes, which would smooth peaks and dips, are left out.", "A reflectance is a flat surface's at normal incidence, and the colour is that of its mirror reflection in daylight. They and ε are means over polarisations. The film is free-standing and has that mean ε, and the sunlight is AM1.5G. The sphere is far smaller than the wavelength, and a value for a range is a mean over photon energy.", "r²SCAN misplaces the f levels of La, so the transitions from or to them are unreliable.", "The lowest plasmon is taken as the first energy at which ε₁ rises through zero with an ε₂ under 2, or under 5 if that zero is sharp. The strongest peak of energy loss can lie far higher. Over 8 eV ε₁ often grazes zero, so the plasmon can be many eV wide, and another zero could have counted. Its energy hasn't been tested against measurement."], "structure": {"cell": {"a": 17.173, "b": 4.189, "c": 9.719, "beta": 112.87}, "sites": [["Ca", "4i", 0.0355, 0, 0.1914], ["Ca", "4i", 0.3215, 0, 0.6072], ["Ca", "4i", 0.3366, 0, 0.9945], ["La", "4i", 0.1194, 0, 0.6488], ["Rh", "4i", 0.2396, 0, 0.2504], ["Rh", "4i", 0.4914, 0, 0.3546]], "relaxed_in": "r²SCAN", "starting_structure": "a calculated one from the Alexandria database"}, "values": {"unscreened_plasma_energy_of_free_electrons_eV": 2.07, "least_unscreened_plasma_energy_over_polarisations_eV": 1.73, "polarisation_of_plasmon_and_onset": "in the direction in which the crystal conducts best", "lowest_plasmon_eV": 9.28, "interband_onset_eV": null, "reflectance_percent": {"450 nm": 48, "550 nm": 48, "633 nm": 53, "650 nm": 53}, "permittivity_at_633_nm": {"ε1": -2.3, "ε2": 15}, "interband_ε2": {"0.5 eV": 66, "0.75 eV": 42, "1 eV": 29, "1.25 eV": 21, "1.5 eV": 20, "2 eV": 15, "3 eV": 11, "5 eV": 4.3}, "plasmonic_quality_−ε1/ε2_at_633_nm": 0.15, "colour_CIELAB": {"L*": 75, "a*": 3, "b*": 1, "C*": 3}, "sunlight_absorbed_by_an_opaque_piece_percent": 45, "daylight_through_a_10_nm_film_percent": 32, "width_of_hyperbolic_range_eV": 0.0, "absorption_of_a_small_sphere_in_water_um2_per_um3": {"400 to 700 nm": 21, "700 to 1350 nm": 6.7}, "mean_interband_ε2_from_800_to_2500_nm": 33}, "ground_state": {"method": "r²SCAN", "program": "dft", "energy_above_hull_meV_per_atom": 87, "magnetic_order": "none"}, "notes_on_the_results": {"notes": ["The free electrons' plasma energy is 2.07 eV (2.3 nearly perpendicular to the ab plane, 2.2 along b and 1.7 at 9° from a). The plasmon is given for light polarised in the direction in which the crystal conducts best. That polarisation's ε₁ first rises through zero at 0.23 eV, but with an ε₂ of 169 that is too damped to count as a plasmon. The lowest zero that is sharp, or has little loss, is the plasmon at 9.28 eV.", "For light polarised in the direction in which the crystal conducts best, the ε₂ of the transitions between bands is already over 1 at 0.3 eV, the lowest energy that is looked at, so no onset is given. A clear window, in which it stays under 1 just above the plasmon, is looked for only where the plasmon lies under 5 eV.", "At 633 nm, depending on the polarisation, the reflectance runs from 51 to 54%, a contrast of 3 points.", "The absorption of a small sphere of it in water has no strong, clear peak between 0.5 and 5 eV, but rises to 110 μm² per μm³ by 5 eV. The sphere's plasmon needs ε₁ near −3.5 and a small ε₂.", "From 0.3 eV, the lowest energy that is looked at, to 1.67 eV, ε₁ is negative for one polarisation and positive for another, and that is the widest of several such stretches. But to count as hyperbolic it has to be larger in size than ε₂ in both, and no such range is 0.05 eV wide. Within that stretch it comes nearest at 0.43 eV, where ε is −26 + 108i nearly perpendicular to the ab plane and 15 + 62i at 6° from a."]}, "run_times": {"this_property": ["r²SCAN single point with independent-particle optics (12 atoms, 225 k-points, 239 bands, k·p interpolation between the k-points): 2.2 min on 16 vCPUs (Intel Xeon)."]}}